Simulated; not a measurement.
{"formula": "LaYBi", "space_group": "P4/nmm", "property": "magnetic moments under pressure", "method": {"name": "r²SCAN+rVV10, from cells of slightly less and more volume with the shape and atoms relaxed, at 0 K", "program": "dft", "known_error": "In our tests of r²SCAN on three strongly magnetic metals, the net moment's fall with pressure was within 12% of the measured one in two of them, but three times too small in YFe₂, and in 29 crystals whose d ln m/d ln V was 1 or more, another meta-GGA found no magnetic order in half, and typically differed by a factor of two in the rest."}, "notes": ["The values leave out spin–orbit coupling."], "caution": "The crystal's structure or ground state is in some doubt; see the notes after the results.", "values": {"log_moment_slope_with_log_volume": 1.19, "hydrostatic_bulk_modulus_GPa": 55.7}, "structure": {"origin_choice": 2, "cell": {"a": 4.641, "c": 9.021}, "sites": [["La", "2c", 0.25, 0.25, 0.3544], ["Y", "2a", 0.75, 0.25, 0], ["Bi", "2c", 0.25, 0.25, 0.7366]], "relaxed_in": "r²SCAN+rVV10", "starting_structure": "a calculated one from the Alexandria database"}, "ground_state": {"method": "r²SCAN+rVV10", "program": "dft", "energy_above_hull_meV_per_atom": 3, "magnetic_order": "ferrimagnetic"}, "notes_on_the_results": {"notes": ["With 2% less and more volume (steps of 0.02 in ln V), and the shape and atoms relaxed, in the same magnetic order, the pressure changes by +1.16 and −1.07 GPa, which is a bulk modulus of 55.7 GPa. Each 1% of volume changes a by 0.34% and c by 0.32%.", "The integral of the spin density's size, which is 0.24 μB per atom, changes by −2.36% when squeezed and by +2.39% when stretched, so d ln m/d ln V is 1.19. The net moment changes by +0.006 and −0.007 μB per formula unit.", "The remaining notes are on the crystal's structure and ground state.", "DFT often gives a metal weak moments that the real one lacks, so this one's may not be real."]}, "run_times": {"this_property": ["r²SCAN+rVV10 relaxation in a fixed cell, 5 runs (6 atoms, 486 k-points, spin-polarised): from 12 s (2 steps) to 28 s (4 steps) on 16 vCPUs (AMD EPYC), summing to 94 s."]}}